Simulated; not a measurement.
{"formula": "YSbO4", "space_group": "C2/c", "property": "refractive index and optical absorption", "method": {"name": "r²SCAN by independent particles, moved to HSE06's gap, without excitons, local fields, phonons or spin–orbit coupling", "program": "dft", "known_error": "In our tests on 54 crystals with direct gaps over 1.2 eV, it missed the refractive index measured below the gap by 3% on average, while Abbe numbers were about a quarter too high, and absorption near the edge was often only half the measured."}, "notes": ["If p, d or f levels of Sb form a band edge, spin–orbit coupling mixes them, which can brighten a weak or forbidden transition, though not one that parity forbids, and can shrink the spread between polarisations.", "The remaining notes are on the crystal's structure and ground state.", "The gap in r²SCAN is typically 20 to 30% too narrow, by our tests."], "caution": "The crystal's structure or ground state is in some doubt; see the notes after the results.", "structure": {"cell": {"a": 6.941, "b": 10.93, "c": 5.039, "beta": 128.88}, "sites": [["Y", "4e", 0, 0.1414, 0.25], ["Sb", "4e", 0, 0.593, 0.25], ["O", "8f", 0.1591, 0.2901, 0.6628], ["O", "8f", 0.2316, 0.4682, 0.2291]], "relaxed_in": "r²SCAN", "starting_structure": "a calculated one from the Open Quantum Materials Database"}, "values": {"refractive_index_at_long_wavelengths": 1.95, "electronic_permittivity": 3.81, "refractive_index_at_589_nm": 1.99, "refractive_index_at_589_nm_by_polarisation": {"along b": 1.97, "at 61° from c": 1.97, "at 22° from a": 2.02}, "birefringence_at_long_wavelengths": 0.051, "birefringence_at_589_nm": 0.052, "abbe_number": 39, "onset_of_direct_absorption_at_1_per_μm_eV": 4.4, "onset_above_band_gap_eV": 0.28, "onset_of_direct_absorption_at_10_per_μm_eV": 5.28, "direct_absorption_at_589_nm_per_μm": 0, "efficiency_of_an_ideal_solar_cell_0.5_μm_thick_by_direct_absorption_percent": 0.0}, "ground_state": {"method": "r²SCAN", "program": "dft", "energy_above_hull_meV_per_atom": 41, "magnetic_order": "none"}, "notes_on_the_results": {"notes": ["Every transition is moved up by 1.07 eV, which makes the least direct gap 4.24 eV, as in HSE06. The band gap in HSE06 is 4.13 eV, and without phonons nothing is absorbed between the two.", "The transition across r²SCAN's least direct gap, at Γ, is weak: its Kane energy 2|p|²/m is 0.79 eV, as a mean over polarisations. The first transition at that point whose mean Kane energy is 1 eV or more lies 0.20 eV higher.", "Some polarisation reaches 1 per μm at 4.26 eV, and at 4.75 eV all of them do, a spread of 0.49 eV. The first polarisation lies nearly perpendicular to the ab plane and the last at 6° from a, 77° apart.", "Up to 11 eV, the mean ε₂, smoothed by 0.1 eV, has peaks of 2.2 at 7.0 eV and 6.2 at 10.2 eV.", "The onsets share the error of HSE06's gap. In our tests on crystals other than halides to which it gave 4 to 6 eV, HSE06 missed 14 measured band gaps by 0.4 eV on average, nearly always too narrow, and 28 edges of absorption by as much, either way.", "The remaining notes are on the crystal's structure and ground state.", "The crystal lies 41 meV per atom above another structure of this formula, one from the Materials Project in space group P-1."]}, "run_times": {"this_property": ["HSE06 single point with band energies (12 atoms, 45 k-points, bands at 5 k-points): 12 s on 16 vCPUs (AMD EPYC).", "r²SCAN single point with independent-particle optics (12 atoms, 120 k-points, 60-point k-mesh for the optics, 94 bands, k·p interpolation between the k-points): 33 s on 4 vCPUs (AMD EPYC).", "r²SCAN single point with independent-particle optics (12 atoms, 120 k-points, 1 k-point for the optics, 29 empty bands): 10 s on 4 vCPUs (AMD EPYC).", "Together these used 6.1 vCPU-minutes."]}}